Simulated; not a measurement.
{"material": "amorphous Si oxynitride with 5% N", "nominal_atomic_percent": {"N": 3.31, "O": 62.81, "Si": 33.88}, "how_its_cells_were_made": "The learned potential PET-MAD-S 1.6 cooled 6 melts of about 100 atoms (starting temperature 4500 K) at 99 K/ps, with its pressure corrected to DFT's, to 45% of their starting temperature, and then to 300 K in a few ps. VASP, in r²SCAN+rVV10 without spin, then relaxed each glass's atoms and volume at 0 K. Springs kept the hot anions from pairing. So fast a quench leaves more disorder than a real glass has, and the composition may really crystallise or unmix.", "cell": "Number 5 of 6. One cell's values scatter about the glass's.", "atoms_in_the_cell": {"N": 2, "O": 63, "Si": 33}, "structure": {"method": "A learned potential's quench, last relaxed in r²SCAN+rVV10 by our DFT code.", "cubic_cell_side_angstrom": 11.262, "positions_angstrom": {"N": [[2.83, 0.41, 9.22], [7.34, 8.12, 10.97]], "O": [[4.53, 9.58, 8.12], [11.21, 8.95, 1.54], [5.93, 8.29, 5.86], [8.97, 11.07, 7.68], [5.16, 3.77, 6.87], [9.24, 5.21, 4.58], [1.29, 4.09, 1.45], [4.86, 10.53, 10.61], [9.98, 6.88, 2.79], [8.87, 7.81, 8.74], [9.37, 4.77, 8.99], [0.61, 5.7, 5.32], [8.88, 4.17, 0.28], [6.68, 3.17, 8.94], [4.39, 2.51, 10.11], [7.0, 9.98, 3.92], [5.34, 0.82, 8.52], [8.62, 8.91, 1.98], [1.79, 2.68, 10.43], [6.67, 1.19, 10.69], [4.99, 1.12, 1.36], [0.88, 10.68, 10.97], [9.88, 9.21, 10.57], [10.93, 11.11, 5.84], [10.61, 9.01, 7.19], [2.86, 5.03, 10.68], [9.6, 6.59, 10.94], [9.65, 6.43, 6.87], [6.76, 3.13, 1.6], [6.3, 1.32, 3.56], [7.45, 4.99, 7.31], [0.14, 4.72, 10.55], [0.04, 0.16, 3.28], [2.0, 2.32, 3.13], [6.73, 10.45, 1.19], [8.07, 0.63, 5.38], [10.06, 3.99, 6.53], [7.84, 5.36, 2.45], [10.78, 2.24, 1.9], [2.9, 5.09, 6.43], [4.53, 3.14, 3.0], [2.73, 7.23, 4.73], [2.68, 4.76, 3.87], [3.82, 9.63, 5.63], [1.95, 8.26, 6.87], [1.5, 9.61, 4.6], [7.74, 7.36, 4.18], [9.98, 11.22, 0.94], [6.05, 7.83, 1.71], [5.1, 5.3, 8.93], [3.33, 2.71, 5.38], [10.26, 9.19, 4.02], [1.9, 9.15, 9.27], [8.71, 0.74, 2.93], [2.94, 6.8, 8.82], [6.55, 5.45, 0.26], [8.29, 9.27, 6.0], [0.26, 11.15, 8.45], [0.3, 7.13, 8.59], [4.65, 7.01, 10.81], [6.26, 10.69, 6.68], [2.87, 2.93, 8.0], [11.22, 3.66, 3.96]], "Si": [[6.11, 4.39, 8.02], [8.67, 6.22, 3.5], [2.94, 2.14, 9.42], [4.37, 10.89, 9.09], [9.09, 4.99, 7.42], [3.89, 5.98, 9.82], [7.53, 4.48, 1.14], [5.66, 2.2, 2.37], [8.9, 7.93, 10.34], [10.65, 4.63, 5.12], [0.07, 10.34, 4.47], [10.18, 7.61, 7.83], [1.45, 10.69, 9.46], [10.18, 0.79, 2.29], [0.68, 3.11, 2.61], [6.1, 7.01, 0.26], [5.13, 9.53, 6.59], [5.79, 0.16, 0.34], [9.82, 5.04, 10.52], [10.51, 10.61, 7.32], [1.54, 4.15, 11.1], [1.77, 7.81, 8.4], [5.83, 1.97, 9.56], [10.83, 10.0, 0.35], [7.88, 10.76, 6.52], [7.23, 8.67, 4.93], [2.22, 5.73, 5.09], [3.55, 3.62, 6.7], [10.06, 8.48, 2.58], [7.5, 0.31, 3.9], [7.2, 8.91, 1.24], [2.52, 8.69, 5.43], [3.16, 3.2, 3.84]]}}, "density": {"method": "The volume that VASP's r²SCAN+rVV10 gave after the learned potential's quench.", "known_error": "It was 4% from the measured density (root mean square) in 45 oxide glasses and dense films.", "g_per_cm3": 2.28}, "thermal_conductivity": {"method": "Calculated by the harmonic theory of Allen and Feldman, in r²SCAN+rVV10 without spin, by our plane-wave PAW DFT code. That relaxed the cell's atoms again at its volume, to 0.003 eV/Å, and found its force constants by perturbation theory, at 500 eV and Γ. They were interpolated to 4×4×4 wavevectors, with the long-ranged forces of the Born charges. A mode's diffusivity sums its couplings to the others by the heat flux, and we gave that sum's delta function a Gaussian's standard deviation of 1.6 meV, which is four spacings of the lower half of the modes. The modes have Bose–Einstein statistics, and the structure is frozen at every temperature. Anharmonicity, the long free paths of sound waves, any electrons' heat and a film's interfaces are left out.", "known_error": "It usually reads low, and it failed its check on films. For about 55 bulk oxide glasses at room temperature, it gave a median 0.8 of the measured value, and 0.65 to 1.1 for eight in ten. About a quarter of those were measured as diffusivities, which we multiplied by our own heat capacities. For 19 oxide and nitride films the median was 0.8 too, but that range was 0.5 to 1.6, and it predicted the changes between one laboratory's films no better than assuming none. In–Zn and In–Ga–Zn oxides read 0.45 to 0.75, and no oxide of Hf or Zr could be checked. Other temperatures are nearly unchecked, and the cold values can be much lower still, as Si₃N₄'s was at 100 K.", "at_300_k_w_per_m_k": 0.971, "along_x_y_and_z_at_300_k_w_per_m_k": [1.12, 0.829, 0.969], "by_temperature_w_per_m_k": {"100 K": 0.463, "150 K": 0.659, "200 K": 0.796, "250 K": 0.896, "300 K": 0.971, "400 K": 1.07, "500 K": 1.14, "600 K": 1.18}}, "dielectric_response": {"method": "Perturbation theory in r²SCAN+rVV10 by our DFT code, on a shifted 2×2×2 mesh, with the ions' part from the harmonic modes at Γ. One soft mode can dominate that part in a cell.", "known_error": "These weren't themselves checked against measurements. In 356 oxide cells both constants were a median 2% above those of a method in VASP, whose static constant erred by about 25% against measured oxides. That one was 1.6 to 1.8 times too high for five of nine films with much La or Zr, and only 0.4 to 0.6 of the four highest measured constants, those of Nb₂O₅, SrTa₂O₆, LaLuO₃ and a bismuth borate.", "electronic_dielectric_constant": 2.2, "static_dielectric_constant": 3.91, "mean_born_charges_e": {"N": -1.9, "O": -1.61, "Si": 3.19}}, "run_times": ["r²SCAN+rVV10 relaxation, perturbation theory with a field and Allen–Feldman sums in our DFT code (98 atoms): 421 s on 16 vCPUs (AMD EPYC)."]}